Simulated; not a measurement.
{"material": "amorphous Sb₂₉Ge₂₀Si₂₀Te₃₁", "nominal_atomic_percent": {"Ge": 20.0, "Sb": 29.0, "Si": 20.0, "Te": 31.0}, "how_its_cells_were_made": "A learned potential (a NEP) cooled 6 melts of about 99 atoms (starting temperature 1200 K) at 0.7 K/ps, under 0.3 GPa, and another, PET-MAD, annealed them. VASP, in r²SCAN+rVV10 without spin, then relaxed each glass's atoms and volume at 0 K. The melts were cooled under a load, which was chosen to bring six trial glasses near their measured densities. So fast a quench leaves more disorder than a real glass has, and the composition may really crystallise or unmix.", "cell": "Number 1 of 6. One cell's values scatter about the glass's.", "atoms_in_the_cell": {"Ge": 19, "Sb": 28, "Si": 19, "Te": 30}, "structure": {"method": "A learned potential's quench, last relaxed in r²SCAN+rVV10 by our DFT code.", "cubic_cell_side_angstrom": 14.226, "positions_angstrom": {"Ge": [[0.56, 5.73, 11.19], [12.66, 4.06, 4.2], [10.9, 6.13, 11.81], [1.33, 10.78, 1.52], [9.47, 13.17, 4.33], [4.47, 13.65, 13.24], [0.54, 2.05, 9.65], [2.33, 3.57, 8.9], [9.24, 4.2, 5.81], [9.03, 13.15, 11.81], [4.06, 4.12, 10.65], [6.54, 6.58, 3.75], [4.75, 7.57, 0.73], [4.41, 6.61, 10.22], [3.61, 2.07, 7.4], [7.69, 1.04, 12.22], [9.8, 1.65, 1.67], [7.74, 12.68, 1.0], [5.19, 11.52, 6.42]], "Sb": [[12.87, 7.09, 1.56], [0.6, 4.91, 1.43], [9.34, 10.48, 4.43], [5.68, 7.45, 7.98], [3.83, 11.58, 0.61], [1.74, 0.7, 6.06], [12.18, 12.73, 1.22], [9.68, 2.52, 13.28], [3.27, 10.06, 12.38], [7.87, 5.21, 8.92], [6.29, 2.54, 10.39], [3.27, 3.76, 13.16], [7.47, 0.64, 4.93], [3.15, 9.37, 5.02], [4.94, 13.65, 4.2], [12.92, 3.64, 10.7], [13.29, 2.87, 0.12], [0.96, 0.56, 0.49], [7.48, 2.8, 7.32], [2.14, 12.47, 7.66], [5.98, 11.38, 2.58], [6.32, 10.99, 9.99], [8.12, 11.02, 13.2], [9.95, 3.61, 10.33], [13.65, 12.63, 8.65], [1.21, 5.5, 7.29], [1.73, 6.43, 13.55], [13.22, 0.28, 3.39]], "Si": [[10.62, 9.82, 10.91], [6.52, 0.21, 14.12], [7.81, 2.2, 2.85], [13.96, 0.84, 7.76], [12.59, 12.06, 6.33], [4.87, 0.75, 8.99], [12.01, 2.39, 2.43], [1.67, 0.52, 11.1], [11.55, 3.5, 6.23], [2.81, 1.22, 13.02], [5.99, 1.94, 1.36], [13.96, 10.97, 4.81], [11.78, 1.33, 6.95], [9.8, 13.5, 1.98], [13.0, 7.34, 11.54], [5.51, 3.94, 0.26], [11.54, 13.91, 5.3], [3.17, 13.56, 9.78], [4.36, 12.2, 11.28]], "Te": [[5.14, 3.38, 5.73], [2.46, 8.4, 2.39], [4.11, 9.94, 8.43], [9.85, 11.87, 9.64], [0.41, 13.02, 12.48], [7.23, 9.79, 6.28], [9.07, 7.84, 10.79], [12.41, 10.33, 2.89], [9.12, 6.59, 6.76], [14.1, 8.75, 13.35], [1.76, 12.1, 3.8], [6.6, 13.31, 8.08], [11.06, 10.05, 6.65], [10.83, 10.24, 13.44], [11.22, 0.09, 12.64], [7.32, 4.85, 13.11], [7.21, 8.18, 1.65], [10.62, 5.99, 0.22], [12.52, 5.01, 8.13], [5.6, 8.44, 11.92], [9.97, 1.13, 8.68], [11.87, 6.52, 4.18], [3.88, 6.66, 5.94], [2.0, 7.57, 9.82], [0.56, 8.94, 6.05], [12.74, 9.12, 9.75], [8.56, 4.61, 3.28], [3.81, 1.45, 2.54], [1.0, 3.83, 4.9], [4.56, 5.27, 2.27]]}}, "density": {"method": "The volume that VASP's r²SCAN+rVV10 gave after the learned potential's quench.", "known_error": "It was about 4% under the measured density in 32 chalcogenide glasses and films.", "g_per_cm3": 5.28}, "thermal_conductivity": {"method": "Calculated by the harmonic theory of Allen and Feldman, in r²SCAN+rVV10 without spin, by our plane-wave PAW DFT code. That relaxed the cell's atoms again at its volume, to 0.003 eV/Å, and found its force constants by perturbation theory, at 300 eV and Γ. They were interpolated to 4×4×4 wavevectors. The long-ranged forces of the Born charges are left out in this cell, where the filled and empty levels at that k-point, which may be a defect's, lie within 0.5 eV, and the levels there are smeared by 0.05 eV. A mode's diffusivity sums its couplings to the others by the heat flux, and we gave that sum's delta function a Gaussian's standard deviation of 0.4 meV, which is four spacings of the lower half of the modes. The modes have Bose–Einstein statistics, and the structure is frozen at every temperature. Anharmonicity, the long free paths of sound waves, any electrons' heat and a film's interfaces are left out.", "known_error": "It usually reads low, and it failed its check on changes. For about 35 chalcogenide glasses and films at room temperature, it gave a median of about 0.75 of the measured value, and 0.6 to 1.15 for eight in ten. Most bulk selenides read about 0.7, as did Ge₂Sb₂Te₅, the best-measured film, while one laboratory's films and two Te-rich glasses mostly read high. It followed the changes among bulk Ge–Ga–Se glasses, but among like tellurides it did worse than assuming none. Other temperatures are unchecked, and many such glasses soften or crystallise below 600 K.", "at_300_k_w_per_m_k": 0.157, "along_x_y_and_z_at_300_k_w_per_m_k": [0.16, 0.159, 0.151], "by_temperature_w_per_m_k": {"100 K": 0.144, "150 K": 0.151, "200 K": 0.154, "250 K": 0.156, "300 K": 0.157, "400 K": 0.157, "500 K": 0.158, "600 K": 0.158}}, "run_times": ["r²SCAN+rVV10 relaxation, perturbation theory and Allen–Feldman sums in our DFT code (96 atoms): 830 s on 16 vCPUs (AMD EPYC)."]}